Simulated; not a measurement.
{"what": "The passage of one V atom through monolayer h-BN with a six-atom hole (one ring) whose 6 rim atoms each carry one H.", "series": ["Metals through monolayer h-BN with a six-atom hole (one ring) whose 6 rim atoms each carry one H (the metal changes)", "V through openings in monolayer h-BN (the opening changes)", "V through sheets with a six-atom hole (one ring) whose 6 rim atoms each carry one H (the sheet changes)"], "method": "Plane-wave PAW DFT in our DFT code, with a smooth cutoff about 510 eV, Gaussian smearing of 0.01 eV, a dipole correction and a search for lower electronic states at each minimum and top. Structures, and every value that names no other method, are from r²SCAN+rVV10 on Γ alone, at its own lattice constant. The values of HSE06+rVV10, rev-vdW-DF2, RPBE are single points at those structures, and not their own minima or saddles. HSE06's rVV10 has our DFT code's own fitted damping. RPBE has no dispersion. The periodic cell is neutral, with one guest, and the sheet free-standing, with no substrate, metal film or field. Energies are static, with no zero-point or thermal terms, and with collinear spin and no spin–orbit coupling.", "search": "The learned potential PET-MAD-S 1.6 proposed the structures: it dropped the atom on up to ten spots of each face (or of one, where they're alike) and put it at 16 random places in the sheet, all within 3.5 Å of the defect's middle, and relaxed 1 way through, of which 1 had its minima relaxed in DFT. The minima and tops given here were then relaxed in r²SCAN+rVV10, with every atom free and the cell fixed, the tops by a climbing elastic band. The atom was also dropped into the widest channel in r²SCAN+rVV10 itself. The path is the lowest over all those hops, which may be joined through copies by symmetry. Hops that looked far lower than the highest weren't climbed. No path was tried on which the atom stays behind in place of one of the sheet's, so a lower route may exist.", "lab_check": "The barriers are unchecked, as we found no measured one for a metal's passage through a known opening. Against related measurements, mostly on supported sheets or bulk crystals, r²SCAN+rVV10 missed two of our marks. Taking a top under the free atom's energy plus 0.3 eV as passable, it gave 4 of 5 reported outcomes (3 of them inferred with DFT's help), but not the only one that was blocked, Au at bilayer silica. For K on graphene it gave a binding 46% (0.46 eV) stronger, and a height just over 7% lower, than those on graphite, against marks of 25% and 7%. It met our marks on 6 bond lengths in graphene's holes (1.2% off on average; 4 are EXAFS fits of N-doped carbon powders) and on adatoms' sites and magnetism (5 of 6 right, but not Co's site).", "known_errors": "The search can miss a lower path or minimum. A second one, with other random starts and twice the effort, moved 5 of 58 random cases' barriers by over 0.1 eV: one down by 0.4 eV (53%), and four up by 8 to 14%. Another learned potential led DFT to a barrier over 0.1 eV lower in 2 of 27 (by 4 to 5%), and to such a deeper minimum in 1 of 28 (by 7% of its binding). Cells about twice as large moved 10 barriers by 0.05 eV on average (1.5% of their mean, but 45% of the smallest), and their binding energies by up to 7%, though the cases that depend most on the k-mesh weren't among them. In 4 cases VASP, on the same structures, differed by up to 0.02 eV in the barrier (at most 8%) and up to 0.13 eV in the binding energy (29% of that one).", "definitions": "A minimum counts if the guest has pulled none of the sheet's atoms from its place and lies within 4.3 Å of the defect's axis, or else only where no other was found. A landing is the lowest such one that an atom dropped from that side relaxed into, which can lie within the sheet, or at which the proposed paths stopped at over 0.5 Å from the middle on that side, if the way from there has the same top. A barrier is the path's top over that landing, so it leaves out the energy to get away again afterwards. The binding energy is the free atom's and the empty sheet's, less that of the deepest minimum that counts, which needn't lie on the path. A height is over the sheet's middle plane, as that lies about the atom. The solid metal is bcc V.", "empty_sheet": {"cell": "B33N33H6", "unstrained_lattice_constant_A": 2.499, "faces_are_alike": true, "widest_straight_channel_radius_to_the_nuclei_A": 1.73, "buckling_A": 0.03, "cell_moment_muB": {"r²SCAN+rVV10": 0.0, "HSE06+rVV10": 0.0, "rev-vdW-DF2": 0.0, "RPBE": 0.0}, "highest_filled_and_lowest_empty_level_from_the_upper_vacuum_eV": {"r²SCAN+rVV10": [-6.09, -1.19], "HSE06+rVV10": [-6.64, -1.07]}, "about": "This is the lowest form that was found from starts near the plain cut. One whose atoms have hopped to other sites could be lower.", "largest_move_as_the_opening_relaxed_A": 0.18}, "free_atom_moment_muB": {"r²SCAN+rVV10": 5.0, "HSE06+rVV10": 5.0, "rev-vdW-DF2": 5.0, "RPBE": 5.0}, "energies": {"barrier_from_above_eV": {"r²SCAN+rVV10": 0.58, "HSE06+rVV10": 0.6, "rev-vdW-DF2": 0.55, "RPBE": 0.52}, "binding_energy_eV": {"r²SCAN+rVV10": 0.81, "HSE06+rVV10": 0.52, "rev-vdW-DF2": 0.78, "RPBE": 0.3}, "top_over_the_free_atom_eV": {"r²SCAN+rVV10": -0.23, "HSE06+rVV10": 0.08, "rev-vdW-DF2": -0.23, "RPBE": 0.22}, "deepest_minimum_over_the_solid_metal_eV": {"r²SCAN+rVV10": 4.1}, "top_over_the_solid_metal_eV": {"r²SCAN+rVV10": 4.68}, "deepest_minimum_over_an_adatom_on_the_perfect_sheet_eV": {"r²SCAN+rVV10": -0.14, "HSE06+rVV10": 0.03, "rev-vdW-DF2": -0.01, "RPBE": -0.02}, "top_over_an_adatom_on_the_perfect_sheet_eV": {"r²SCAN+rVV10": 0.43, "HSE06+rVV10": 0.63, "rev-vdW-DF2": 0.54, "RPBE": 0.5}}, "agreement": {"barrier_from_above": "The 4 functionals span 0.08 eV (14% of r²SCAN+rVV10's value), and agree on the sign.", "binding_energy": "The 4 functionals span 0.51 eV (63% of r²SCAN+rVV10's value), and agree on the sign.", "top_over_the_free_atom": "The 4 functionals span 0.45 eV (196% of r²SCAN+rVV10's value), and differ in sign."}, "rates": {"about": "log₁₀ of the passages a second of an atom at the upper landing, by Arrhenius's law with an assumed, and not calculated, attempt frequency of 10¹³ per second. It leaves out getting away on the far side, and the atom's leaving by easier ways.", "at_100_C": {"r²SCAN+rVV10": 5.2, "HSE06+rVV10": 4.9, "rev-vdW-DF2": 5.6, "RPBE": 6.0, "spread_in_decades": 1.1}, "at_400_C": {"r²SCAN+rVV10": 8.7, "HSE06+rVV10": 8.5, "rev-vdW-DF2": 8.9, "RPBE": 9.1, "spread_in_decades": 0.6}}, "landing_from_above": {"height_A": 0.79, "nearest_neighbours_A": {"H": [1.94, 1.94], "N": [2.21]}, "guest_hirshfeld_moment_muB": 3.91, "guest_bader_charge_e": 0.51, "largest_move_of_a_sheet_atom_A": 1.4, "cell_moment_muB": {"r²SCAN+rVV10": 5.0, "HSE06+rVV10": 5.0, "rev-vdW-DF2": 5.0, "RPBE": 5.0}, "highest_filled_and_lowest_empty_level_from_the_upper_vacuum_eV": {"r²SCAN+rVV10": [-3.44, -2.28], "HSE06+rVV10": [-3.53, -2.02]}}, "top_of_the_path": {"height_A": 0.47, "nearest_neighbours_A": {"H": [1.9], "B": [2.33]}, "guest_hirshfeld_moment_muB": 3.93, "guest_bader_charge_e": 0.51, "largest_move_of_a_sheet_atom_A": 1.24, "cell_moment_muB": {"r²SCAN+rVV10": 5.0, "HSE06+rVV10": 5.0, "rev-vdW-DF2": 5.0, "RPBE": 5.0}, "highest_filled_and_lowest_empty_level_from_the_upper_vacuum_eV": {"r²SCAN+rVV10": [-3.25, -2.28], "HSE06+rVV10": [-3.43, -1.9]}, "energy_of_bending_the_sheet_alone_eV": 1.02}, "path": {"about": "From above to below, in r²SCAN+rVV10. Energies count from the landing from above, and the images' include the smearing's entropy.", "steps": [{"minimum_eV": 0.0, "height_A": 0.79, "nearest_neighbours_A": {"H": [1.94, 1.94], "N": [2.21]}}, {"hop": "climbed", "top_eV": 0.58, "images_height_A": [0.79, 1.47, 0.47, -0.14, -0.79], "images_eV": [0.0, 0.08, 0.58, 0.19, 0.0], "images_cell_moment_muB": [5.0, 5.0, 5.0, 5.0, 5.0]}, {"minimum_eV": 0.0, "height_A": -0.79, "nearest_neighbours_A": {"H": [1.94, 1.94], "N": [2.21]}}], "crosses_this_far_from_the_axis_A": 0.8, "higher_paths_tops_eV": [0.71]}, "structures": {"about": "Cartesian positions in Å, from r²SCAN+rVV10, of the guest and of 24 of the sheet's atoms about its way.", "cell": [[14.996, 0.0, 0.0], [-7.498, 12.987, 0.0], [0.0, 0.0, 14.0]], "empty": ["B -1.25 3.62 0.00", "N 0.00 2.95 0.00", "B 2.51 -2.89 0.01", "N 2.56 -1.48 0.01", "B 2.53 1.46 0.01", "N 3.75 0.73 0.01", "B 1.25 3.62 0.00", "N 2.51 2.89 0.01", "B 3.76 -0.72 0.01", "N -3.75 0.73 -0.01", "B -2.51 -2.89 -0.01", "N -1.25 -3.62 -0.01", "B -3.76 -0.72 -0.01", "N -2.56 -1.48 -0.02", "B -2.53 1.46 -0.01", "N -2.51 2.89 0.00", "B 0.00 -2.92 0.00", "N 1.25 -3.62 0.00", "H 0.00 -1.73 -0.01", "H -1.69 -0.97 -0.02", "H -1.50 0.86 -0.01", "H 0.00 1.95 0.01", "H 1.50 0.86 0.01", "H 1.69 -0.97 0.02"], "landing_from_above": ["V 0.90 -0.51 0.51", "B -1.26 3.62 0.18", "N -0.01 2.95 0.15", "B 2.51 -2.92 -0.36", "N 2.56 -1.48 -0.59", "B 2.51 1.44 -0.18", "N 3.76 0.72 -0.28", "B 1.25 3.61 0.08", "N 2.49 2.87 -0.01", "B 3.79 -0.72 -0.36", "N -3.76 0.73 0.23", "B -2.51 -2.89 0.09", "N -1.24 -3.60 0.01", "B -3.76 -0.72 0.19", "N -2.56 -1.47 0.17", "B -2.54 1.47 0.29", "N -2.51 2.89 0.23", "B 0.00 -2.89 -0.17", "N 1.26 -3.62 -0.27", "H -0.06 -1.75 -0.63", "H -1.69 -0.97 0.20", "H -1.50 0.87 0.39", "H -0.01 1.95 0.17", "H 1.49 0.93 -0.64", "H 1.97 -1.14 -1.35"], "top_of_the_path": ["V 0.60 0.29 0.40", "B -1.25 3.61 0.34", "N 0.02 2.94 0.52", "B 2.51 -2.90 -0.28", "N 2.56 -1.48 -0.47", "B 2.51 1.47 -0.24", "N 3.76 0.73 -0.24", "B 1.27 3.61 0.24", "N 2.50 2.89 0.06", "B 3.77 -0.71 -0.29", "N -3.75 0.72 0.11", "B -2.52 -2.90 -0.12", "N -1.25 -3.62 -0.17", "B -3.76 -0.73 0.01", "N -2.57 -1.48 -0.12", "B -2.53 1.46 0.16", "N -2.50 2.88 0.30", "B -0.01 -2.94 -0.29", "N 1.25 -3.62 -0.26", "H -0.01 -1.74 -0.47", "H -1.70 -0.98 -0.16", "H -1.48 0.87 0.02", "H 0.03 2.18 1.22", "H 1.61 1.06 -1.01", "H 1.80 -1.05 -0.99"]}, "run_times": ["relaxation with r²SCAN+rVV10 in our DFT code (2 atoms): 4 s on 8 vCPUs (AMD EPYC).", "starting structures, relaxed by the learned potential PET-MAD-S 1.6 (72 atoms): 82 s on 4 vCPUs (AMD EPYC).", "r²SCAN+rVV10 relaxations in our DFT code, with searches for lower electronic states, 11 runs (72 to 73 atoms): 33 to 741 s each on 16 vCPUs (AMD EPYC, Intel Xeon).", "a search for resting places and paths, by the learned potential PET-MAD-S 1.6 (73 atoms): 654 s on 8 vCPUs (AMD EPYC).", "r²SCAN+rVV10 climbing elastic band in our DFT code, with a search for lower electronic states at its top, 6 runs (73 atoms): 360 to 3,341 s each on 16 vCPUs (AMD EPYC, Intel Xeon).", "single points in our DFT code, with searches for lower electronic states, by r²SCAN+rVV10, rev-vdW-DF2, RPBE, 4 runs (1 to 73 atoms): 76 to 330 s each on 16 vCPUs (AMD EPYC, Intel Xeon).", "HSE06+rVV10 single point in our DFT code, started from r²SCAN+rVV10's, with searches for lower electronic states, 2 runs (73 atoms): 281 to 312 s each on 16 vCPUs (AMD EPYC).", "single points in our DFT code, with searches for lower electronic states, by r²SCAN+rVV10 (72 atoms): 22 s on 16 vCPUs (AMD EPYC).", "HSE06+rVV10 single point in our DFT code, started from r²SCAN+rVV10's, with searches for lower electronic states, 2 runs (1 to 72 atoms): 22 to 37 s each on one H200.", "r²SCAN+rVV10 relaxation of the solid metal in our DFT code (1 atoms): 11 s on 8 vCPUs (AMD EPYC)."]}